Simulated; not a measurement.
{"formula": "CeMnAl2", "space_group": "Cmcm", "property": "optical response and colour of a metal", "method": {"name": "r²SCAN", "program": "dft", "known_error": "In our tests on 21 metals, its reflectance near 633 nm missed the measured one by 4 percentage points in the median, but by 19 to 28 in copper, TiN and AuAl₂, and in an earlier test by 38 in VN."}, "notes": ["The spectrum is that of independent particles, without local fields or spin–orbit coupling. The free electrons' damping isn't calculated, but taken as 0.1 eV. The transitions between bands are smeared by 0.1 eV, and their lifetimes, which would smooth peaks and dips, are left out.", "A reflectance is a flat surface's at normal incidence, and the colour is that of its mirror reflection in daylight. They and ε are means over polarisations. The film is free-standing and has that mean ε, and the sunlight is AM1.5G. The sphere is far smaller than the wavelength, and a value for a range is a mean over photon energy.", "These are the figures of the magnetic order that is given, and can change much with that order. The plasma energy and colour can be far off if the moments are false. Correlation, which makes the electrons of a narrow f band heavier, is left out, so the real plasma energies are probably lower. r²SCAN misplaces the f levels of Ce, so the transitions from or to them are unreliable.", "The lowest plasmon is taken as the first energy at which ε₁ rises through zero with an ε₂ under 2, or under 5 if that zero is sharp. The strongest peak of energy loss can lie far higher. Over 8 eV ε₁ often grazes zero, so the plasmon can be many eV wide, and another zero could have counted. Its energy hasn't been tested against measurement.", "The remaining notes are on the crystal's structure and ground state.", "r²SCAN leaves the 4f electron of trivalent Ce at the Fermi level, which can make an insulator a metal. A partly filled 4f shell has several states in r²SCAN, and a calculation can end in one that is up to 0.1 eV per atom above the lowest.", "r²SCAN can give a metal moments that are too large, or that the real one lacks, and can choose the wrong order."], "caution": "The crystal's structure or ground state is in some doubt; see the notes after the results.", "structure": {"cell": {"a": 4.146, "b": 9.147, "c": 7.672}, "sites": [["Ce", "4c", 0, 0.0426, 0.25], ["Mn", "4c", 0, 0.8151, 0.25], ["Al", "8f", 0, 0.3421, 0.0414]], "relaxed_in": "r²SCAN", "starting_structure": "a calculated one from the Alexandria database"}, "values": {"unscreened_plasma_energy_of_free_electrons_eV": 1.54, "least_unscreened_plasma_energy_over_polarisations_eV": 1.14, "polarisation_of_plasmon_and_onset": "along c", "lowest_plasmon_eV": 14.44, "interband_onset_eV": null, "reflectance_percent": {"450 nm": 49, "550 nm": 51, "633 nm": 52, "650 nm": 52}, "permittivity_at_633_nm": {"ε1": 5.7, "ε2": 22}, "interband_ε2": {"0.5 eV": 32, "0.75 eV": 33, "1 eV": 35, "1.25 eV": 32, "1.5 eV": 30, "2 eV": 21, "3 eV": 18, "5 eV": 8.8}, "colour_CIELAB": {"L*": 77, "a*": 0, "b*": 2, "C*": 2}, "sunlight_absorbed_by_an_opaque_piece_percent": 46, "daylight_through_a_10_nm_film_percent": 21, "width_of_hyperbolic_range_eV": 0.0, "absorption_of_a_small_sphere_in_water_um2_per_um3": {"400 to 700 nm": 12, "700 to 1350 nm": 4.0}, "mean_interband_ε2_from_800_to_2500_nm": 33}, "ground_state": {"method": "r²SCAN", "program": "dft", "energy_above_hull_meV_per_atom": 39, "magnetic_order": "antiferromagnetic", "kind_of_order_is_decided_in_this_method": false}, "notes_on_the_results": {"notes": ["The free electrons' plasma energy is 1.54 eV (1.6 along a, 1.1 along b and 1.8 along c). The plasmon is given for light polarised along c, where the crystal conducts best. That polarisation's ε₁ first rises through zero at 0.25 eV, but with an ε₂ of 52 that is too damped to count as a plasmon. The lowest zero that is sharp, or has little loss, is the plasmon at 14.44 eV.", "Up to 8 eV, the mean ε₂ of the transitions between bands has a local peak of 39 at 0.6 eV. For light polarised along c, the ε₂ of the transitions between bands is already over 1 at 0.3 eV, the lowest energy that is looked at, so no onset is given. A clear window, in which it stays under 1 just above the plasmon, is looked for only where the plasmon lies under 5 eV.", "At 633 nm, depending on the polarisation, it reflects 54% along a, 55% along b and 46% along c, a contrast of 9 points.", "The absorption of a small sphere of it in water has no strong, clear peak between 0.5 and 5 eV, but rises to 55 μm² per μm³ by 5 eV. The sphere's plasmon needs ε₁ near −3.5 and a small ε₂.", "From 3.04 eV to 3.92 eV, ε₁ is negative for one polarisation and positive for another, and that is the widest of several such stretches. But to count as hyperbolic it has to be larger in size than ε₂ in both, and no such range is 0.05 eV wide. Within that stretch it comes nearest at 3.52 eV, where ε is −2.0 + 12i along a, −1.9 + 21i along b and 3.1 + 14i along c.", "The remaining notes are on the crystal's structure and ground state.", "The magnetic order is undecided, since the lowest states are too close to rank with confidence."]}, "run_times": {"this_property": ["r²SCAN single point with independent-particle optics (8 atoms, 800 k-points, 77 empty bands, k·p interpolation between the k-points, spin-polarised): 15 min on 16 vCPUs (Intel Xeon)."]}}